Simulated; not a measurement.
{"reaction": "ZrCp(OiPr)3 → ZrCp(OiPr)2 + OiPr", "what": "Loss of OiPr from (cyclopentadienyl)triisopropoxozirconium as a radical, in the gas", "ligands": {"Cp": "cyclopentadienyl", "OiPr": "isopropoxo"}, "about": "Each species is calculated as one uncharged molecule in vacuum, in its lowest form found, whatever its form in a real solid, liquid or vapour. Molecules are chosen to fill series, and some have never been made.", "series": ["Loss of OiPr from MCp(OiPr)3 as a radical, in the gas", "Loss of X from ZrCpX3 as a radical, in the gas", "Loss of OiPr from Zr(OiPr)3Z as a radical, in the gas", "Loss of OiPr from Zr(OiPr)ₙCp₄₋ₙ as a radical, in the gas"], "method": {"program": "The DFT code, in Gaussian basis sets, with all electrons and scalar relativity (X2C).", "structures": "Shapes, conformers and spins were searched with the learned potential OrbMol-v2. The lowest few of each spin were then relaxed in PBE0-D3(BJ), which also gave the harmonic vibrations. That used x2c-TZVPPall on C and H, and the energies' basis on other atoms.", "energies": "Single points on those structures, each with a search for lower electronic states, in x2c-TZVPPall (quadruple zeta from K on) with added diffuse functions, and with no counterpoise correction. Open shells are unrestricted, and so is a singlet where that lowers it. Each species has the spin that is lowest in ωB97M-V, which is the main method. ωB97M(2) is a double hybrid. Its second-order term can fail badly for a partly filled d shell, above all in the first row.", "thermal_terms": "An ideal gas at 1 bar, of rigid rotors with PBE0-D3(BJ)'s unscaled harmonic vibrations. The entropy of modes under about 100 cm⁻¹ is damped by Grimme's formula. Only one conformer counts, so entropies and free energies of floppy molecules are rough. All the methods share these terms, and the spin–orbit shift.", "charges_and_bond_orders": "Intrinsic charges and spin populations come from the DFT code's own form of intrinsic atomic orbitals, and bond orders are Wiberg–Mayer indices in similar orbitals.", "spin_orbit_coupling": "Its shift is that of self-consistent two-component PBE0, in a triple-zeta basis with spin–orbit core potentials on heavy atoms. A light degenerate radical has its first-order lowering instead, and a free F, Cl or Br atom has its hydride's shift plus that lowering (an atom's from the DFT code's built-in PBE atom)."}, "check_against_measurements": "This reaction counts as unchecked, as the check had too few cases like it. On 30 measured transition metals' bond enthalpies (nearly all to F, Cl or methyl, and none of them to Zr or Hf), ωB97M-V is off by a mean of 18 kJ/mol (4.8%), and passes the marks that were set beforehand.", "check_of_the_search": "Of 139 random reactions that were searched again, with 2.5 times the effort and other random starts, 0 of 263 species and 2 of 32 saddles came out over 4 kJ/mol lower. The largest fall in a barrier was 41 kJ/mol (13%). The reaction enthalpies moved by a mean of 0.1 kJ/mol (0.04%). That leaves out 1 whose repeat hadn't ended.", "products_less_reactants": {"enthalpy_at_298_K_kJ_per_mol": {"ωB97M-V": 451.0, "PBE0-D3(BJ)": 433.9, "r²SCAN-D4": 431.6, "ωB97M(2)": 455.9}, "agreement": "The 4 values agree on its sign. They span 24 kJ/mol, or 5% of ωB97M-V's.", "its_parts_kJ_per_mol": {"ωB97M-V electronic energy": 460.9, "spin–orbit shift": -0.1, "PBE0-D3(BJ) zero-point energy": -9.4, "heating to 298 K": -0.4}, "PBE0-D3(BJ)_entropy_at_298_K_J_per_mol_K": 193, "ωB97M-V_Gibbs_energy_at_1_bar_kJ_per_mol": {"298 K": 393, "500 K": 351, "700 K": 310}, "D3(BJ)_dispersion's_part_of_PBE0's_value_kJ_per_mol": 21.3}, "the_broken_bond_in_PBE0-D3(BJ)": {"ligand": "OiPr", "distances_Å": {"Zr–O": 1.935}, "bond_order": 0.96, "relaxed_force_constant_N_per_m": 322, "ligand's_intrinsic_charge_e": -0.37, "ligand's_Bader_charge_e": -0.65, "electronic_energy_to_part_the_unrelaxed_fragments_kJ_per_mol": 484, "their_relaxation_afterwards_kJ_per_mol": {"the rest": -36, "the ligand": -5}}, "ceilings_on_the_rate": {"method": "A rough ceiling, as no path was searched: the equilibrium constant, times the rate at which the two products would rejoin if every collision of hard spheres 5 Å across did so, and at most kT/h. A barrier to rejoining, a change of spin or the need to line up makes the real rate lower, perhaps by powers of ten. It's the forward rate alone, in the high-pressure limit, so a small molecule at a reactor's pressure can be far slower, and a surface far faster. The rates aren't checked against measurements, and an error of 10 kJ/mol changes one 8-fold at 300 °C. The methods share their entropies, whose error can be tenfold too, and isn't in the spread.", "200 °C": {"log10_of_the_rate_per_s": {"ωB97M-V": -29.7, "PBE0-D3(BJ)": -27.8, "r²SCAN-D4": -27.5, "ωB97M(2)": -30.2}, "spread_across_methods_in_powers_of_ten": 2.7, "in_ωB97M-V": {"set_by": "the products' parting", "ΔH_kJ_per_mol": 449, "log10_of_the_prefactor_of_exp(−ΔH/RT)_per_s": 19.9}}, "300 °C": {"log10_of_the_rate_per_s": {"ωB97M-V": -20.9, "PBE0-D3(BJ)": -19.4, "r²SCAN-D4": -19.2, "ωB97M(2)": -21.4}, "spread_across_methods_in_powers_of_ten": 2.2, "in_ωB97M-V": {"set_by": "the products' parting", "ΔH_kJ_per_mol": 448, "log10_of_the_prefactor_of_exp(−ΔH/RT)_per_s": 19.9}}, "400 °C": {"log10_of_the_rate_per_s": {"ωB97M-V": -14.8, "PBE0-D3(BJ)": -13.5, "r²SCAN-D4": -13.3, "ωB97M(2)": -15.2}, "spread_across_methods_in_powers_of_ten": 1.9, "in_ωB97M-V": {"set_by": "the products' parting", "ΔH_kJ_per_mol": 447, "log10_of_the_prefactor_of_exp(−ΔH/RT)_per_s": 19.9}}}, "species": [{"species": "ZrCp(OiPr)3", "name": "(cyclopentadienyl)triisopropoxozirconium", "formula": "C14H26O3Zr", "spin": "singlet", "starts_relaxed": {"by the learned potential": 56, "by DFT, until clearly higher": 2}, "in_PBE0-D3(BJ)": {"bonds_to_the_centre": [{"ligand": "Cp", "count": 1, "binds": "by 5 of its 5 possible donor atoms", "distances_Å": {"Zr–C": [2.535, 2.545, 2.549, 2.55, 2.552]}, "sum_of_those_bonds'_orders": 1.01, "ligand's_intrinsic_charge_e": -0.4}, {"ligand": "OiPr", "count": 3, "distances_Å": {"Zr–O": 1.932}, "bond_order": 0.97, "relaxed_force_constant_N_per_m": 342, "ligand's_intrinsic_charge_e": -0.37}], "angles_degrees": {"Cp–Zr–O": [111, 113, 115], "O–Zr–O": [106]}, "centre's_charge_e": {"intrinsic": 1.51, "Bader": 2.51}, "dipole_moment_D": 0.77, "highest_filled_level_eV": -6.86, "orbital_gap_eV": 6.6, "zero_point_energy_kJ_per_mol": 991.5, "entropy_at_298_K_J_per_mol_K": 684, "strongest_harmonic_infrared_bands_[cm⁻¹,km/mol]": [[812, 203], [1045, 448], [1180, 193], [1201, 1014], [3130, 240]], "atoms_Å": "Zr 0.000 0.000 0.000; C 1.625 1.900 0.494; C 0.755 2.384 -0.502; C -0.535 2.494 0.063; C -0.461 2.072 1.403; C 0.875 1.695 1.670; H 2.677 1.690 0.370; H 1.021 2.616 -1.522; H -1.426 2.823 -0.451; H -1.284 2.026 2.100; H 1.251 1.313 2.607; C -1.187 -1.061 3.681; C -1.761 -1.501 2.347; C -3.182 -1.006 2.146; O -0.950 -1.065 1.302; H -1.779 -1.453 4.511; H -1.181 0.030 3.751; H -0.161 -1.417 3.789; H -1.772 -2.600 2.322; H -3.559 -1.321 1.172; H -3.209 0.087 2.187; H -3.848 -1.394 2.920; C 3.024 -0.827 -2.336; C 2.891 -1.249 -0.883; C 3.230 -2.714 -0.685; O 1.595 -1.005 -0.432; H 4.038 -0.995 -2.704; H 2.787 0.233 -2.450; H 2.329 -1.400 -2.954; H 3.589 -0.647 -0.281; H 3.113 -2.992 0.363; H 2.559 -3.336 -1.281; H 4.258 -2.922 -0.988; C -3.160 -0.046 -2.759; C -1.725 0.445 -2.742; C -0.960 0.015 -3.980; O -1.080 -0.029 -1.603; H -3.180 -1.137 -2.800; H -3.682 0.271 -1.855; H -3.698 0.344 -3.626; H -1.735 1.546 -2.707; H 0.068 0.377 -3.939; H -1.430 0.404 -4.886; H -0.934 -1.076 -4.042"}}, {"species": "ZrCp(OiPr)2", "name": "(cyclopentadienyl)diisopropoxozirconium", "formula": "C11H19O2Zr", "spin": "doublet", "⟨S²⟩_in_ωB97M-V": 0.752, "starts_relaxed": {"by the learned potential": 40, "by DFT, until clearly higher": 2}, "in_PBE0-D3(BJ)": {"bonds_to_the_centre": [{"ligand": "Cp", "count": 1, "binds": "by 5 of its 5 possible donor atoms", "distances_Å": {"Zr–C": [2.498, 2.502, 2.511, 2.542, 2.547]}, "sum_of_those_bonds'_orders": 1.13, "ligand's_intrinsic_charge_e": -0.42}, {"ligand": "OiPr", "count": 2, "distances_Å": {"Zr–O": 1.926}, "bond_order": 1.02, "relaxed_force_constant_N_per_m": 362, "ligand's_intrinsic_charge_e": -0.36}], "angles_degrees": {"Cp–Zr–O": [121, 124], "O–Zr–O": [114]}, "centre's_charge_e": {"intrinsic": 1.13, "Bader": 1.96}, "centre's_intrinsic_spin_population": 1.0, "dipole_moment_D": 0.19, "highest_filled_level_eV": -4.16, "orbital_gap_eV": 3.21, "zero_point_energy_kJ_per_mol": 734.1, "entropy_at_298_K_J_per_mol_K": 578, "strongest_harmonic_infrared_bands_[cm⁻¹,km/mol]": [[1047, 282], [1181, 144], [1201, 543], [1223, 185], [3131, 127]], "atoms_Å": "Zr 0.000 0.000 0.000; C -1.180 1.053 -1.950; C -1.533 1.804 -0.808; C -0.370 2.449 -0.327; C 0.692 2.128 -1.207; C 0.196 1.269 -2.200; H -1.847 0.453 -2.552; H -2.513 1.845 -0.356; H -0.313 3.114 0.521; H 1.715 2.458 -1.109; H 0.769 0.826 -3.001; C -1.886 -1.059 3.487; C -2.300 -1.241 2.039; C -3.584 -0.500 1.717; O -1.273 -0.809 1.198; H -2.656 -1.435 4.163; H -1.725 0.001 3.699; H -0.956 -1.593 3.687; H -2.457 -2.312 1.852; H -3.848 -0.634 0.666; H -3.458 0.568 1.909; H -4.411 -0.865 2.330; C 3.626 -1.497 1.323; C 3.083 -1.205 -0.063; C 3.887 -0.134 -0.776; O 1.744 -0.821 0.027; H 4.659 -1.847 1.273; H 3.023 -2.261 1.814; H 3.596 -0.591 1.934; H 3.127 -2.129 -0.657; H 3.470 0.063 -1.765; H 3.865 0.795 -0.200; H 4.928 -0.440 -0.896"}}, {"species": "OiPr", "name": "isopropoxyl radical", "formula": "C3H7O", "smiles": "CC(C)[O]", "spin": "doublet", "⟨S²⟩_in_ωB97M-V": 0.754}], "run_times": ["search over shapes, conformers and spins, with the learned potential OrbMol-v2, 3 runs (11 to 44 atoms): 14 to 718 s each on 4 vCPUs (AMD EPYC).", "PBE0-D3(BJ) relaxations and vibrations, in the DFT code, 2 runs (33 to 44 atoms): 924 to 1,438 s each on 16 vCPUs (AMD EPYC).", "single points in four functionals, with PBE0's charges and bond orders, in the DFT code, 2 runs (33 to 44 atoms): 447 to 503 s each on 16 vCPUs (AMD EPYC).", "PBE0-D3(BJ) relaxations and vibrations, in the DFT code (11 atoms): 35 s on 4 vCPUs (AMD EPYC).", "single points in four functionals, with PBE0's charges and bond orders, in the DFT code (11 atoms): 49 s on 4 vCPUs (AMD EPYC).", "PBE0 single points without and with spin–orbit coupling, in the DFT code, 2 runs (33 to 44 atoms): 55 to 291 s each on 16 vCPUs (AMD EPYC).", "PBE0 single points without and with spin–orbit coupling, in the DFT code (11 atoms): 33 s on 4 vCPUs (AMD EPYC).", "PBE0-D3(BJ) single points of the two unrelaxed fragments, in the DFT code (33 atoms): 34 s on 16 vCPUs (AMD EPYC)."]}